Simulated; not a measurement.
{"formula": "Li2CaGdF8", "space_group": "I-4", "property": "band gap", "method": {"name": "HSE06, without phonons or spin–orbit coupling", "program": "dft", "known_error": "In our tests HSE06 and r²SCAN disagreed on which magnets are half-metals, as on Co₂MnSi and Co₂FeSi, and we have no test of one spin's gap against measurement."}, "notes": ["HSE06 exaggerates a metal's splitting of the spins, and can make a half-metal of one that really has no such gap, or no moments.", "The calculation keeps the crystal's symmetry, so it could miss a gap that needs orbitals or charges to order, or atoms to pair.", "The remaining notes are on the crystal's structure and ground state.", "Without a U, r²SCAN can turn an insulating oxide or halide with moments into a metal.", "r²SCAN can choose the wrong magnetic order in a metal."], "values": {"band_gap_eV": 0.0, "gap_of_one_spin_eV": 10.5}, "structure": {"cell": {"a": 5.162, "c": 11.02}, "sites": [["Li", "2a", 0, 0, 0], ["Li", "2c", 0, 0.5, 0.25], ["Ca", "2b", 0, 0, 0.5], ["Gd", "2d", 0, 0.5, 0.75], ["F", "8g", 0.1539, 0.2732, 0.9149], ["F", "8g", 0.1605, 0.7766, 0.3298]], "relaxed_in": "r²SCAN", "starting_structure": "a calculated one from the Alexandria database"}, "ground_state": {"method": "r²SCAN", "program": "dft", "energy_above_hull_meV_per_atom": 73, "band_gap_eV": 0.0, "magnetic_order": "ferromagnetic"}, "notes_on_the_results": {"notes": ["It is a half-metal in HSE06: the minority spin has a gap of 10.50 eV, with the Fermi level about 0.8 eV above the gap's lower edge.", "In r²SCAN it is a half-metal too.", "The remaining notes are on the crystal's structure and ground state.", "The ground state's Fermi level lies about 0.1 eV below a gap of about 5.9 eV, with 1 hole between them for every 12 atoms."]}, "run_times": {"this_property": ["HSE06 single point with band energies, 2 runs (12 atoms, 128 k-points, bands at 2 k-points, spin-polarised): 2.0 to 2.3 min each on 16 vCPUs (Intel Xeon).", "PBEsol+U single point, 2 runs (12 atoms, 16 k-points, spin-polarised): 6 to 7 s each on 4 vCPUs (Intel Xeon).", "PBEsol+U search for the lowest filling of the orbitals (12 atoms, 16 k-points, spin-polarised, light settings): 5 s on 4 vCPUs (Intel Xeon).", "Together these used 70 vCPU-minutes."]}}